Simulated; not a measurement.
{"formula": "SrCa3Se4", "space_group": "Cmmm", "property": "Bader charges", "method": {"name": "r²SCAN+rVV10, with Bader's analysis of the density", "program": "our DFT code", "known_error": "In our tests on over 100 crystals, our DFT code's and VASP's mean charges of an element differed by 0.01 e in the median, and by about 0.3 e at most, in perchlorates, where our DFT code's match a calculation with all the electrons."}, "notes": ["A Bader charge is not an oxidation state: in a salt it's usually smaller, and in an alloy it also counts how the atoms share the space.", "Our own script averages the atoms' charges, and gives any maximum of the density on a bond between two like atoms of a non-metal or metalloid to those atoms.", "The remaining notes are on the crystal's structure and ground state.", "The gap in r²SCAN+rVV10 is typically 20 to 30% too narrow, by our tests."], "structure": {"cell": {"a": 8.481, "b": 11.99, "c": 4.239}, "sites": [["Sr", "2a", 0, 0, 0], ["Ca", "2b", 0.5, 0, 0], ["Ca", "4f", 0.25, 0.25, 0.5], ["Se", "4h", 0.2589, 0, 0.5], ["Se", "4i", 0, 0.2544, 0]], "relaxed_in": "r²SCAN+rVV10", "starting_structure": "a calculated one from the Alexandria database"}, "values": {"mean_charges_e": {"Sr": 1.48, "Ca": 1.51, "Se": -1.5}, "mean_basin_volumes_Å3": {"Sr": 18.6, "Ca": 14.0, "Se": 38.7}}, "ground_state": {"method": "r²SCAN+rVV10", "program": "our DFT code", "energy_above_hull_meV_per_atom": 12, "magnetic_order": "none"}, "run_times": {"this_property": ["Our DFT code, r²SCAN+rVV10 single point with Bader charges (8 atoms, 225 k-points): 22 s on 4 vCPUs (AMD EPYC)."]}}